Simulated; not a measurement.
{"formula": "YBiRuO6", "space_group": "P-31c", "property": "orbital make-up of the electronic states", "method": {"name": "r²SCAN, with Löwdin's projections of the states", "program": "our DFT code", "known_error": "In our tests on 61 crystals, our DFT code and VASP agreed within 0.05 eV on a centre and 1 point on a share nine times in ten, but another choice of orbitals often changes a share by 10 to 60% of itself, and typically moves a centre by 0.1 eV, or by 0.3 for an early metal's d and 0.7 for a metal's p."}, "notes": ["Our DFT code projects the states on free atoms' orbitals, made orthogonal by Löwdin's method, and our own script averages over energy, so counts and shares are approximate.", "A shell's centre is the mean energy of the middle 80% of its filled states, over all its element's atoms, and its marks are the means around their 10% and 90% points. Its count includes its share of the bonds, so a formally empty shell has one too.", "What a shell has below the lowest energy that is counted, as in the 2s bands of N, O and F, is left out, so its count can be short.", "Energies are from the Fermi level, and states are counted down to −12 eV, or −17 for Bi 6s. A shell may have gaps between its marks, so its centre is a mean and needn't be a level. Weight in a distant band can pull a mark far out, and the centre too.", "Densities of states are of both spins, and are converged to about 5%, except beside narrow peaks and in dips. Those at the Fermi level are averaged over about 0.1 eV, so beside a steep edge they take in its tail.", "The rest of the states lies in shells that aren't named, such as most elements' outer s, or in no orbital, as between the atoms. Most metals' empty p shells aren't projected on, so their neighbours' counts and shares take in part of that weight.", "The d shell of Y is wide enough to take in part of the neighbours' states, so its weight in the filled states and at the Fermi level can be too high.", "These states are calculated without spin–orbit coupling, which would split Bi 6p.", "The remaining notes are on the crystal's structure and ground state.", "Without a U, r²SCAN can turn an insulating oxide or halide with moments into a metal.", "The magnetic orders were compared without spin–orbit coupling, which is strong on Ru, and can change which is lowest.", "r²SCAN can give a metal moments that are too large, or that the real one lacks, and can choose the wrong order."], "values": {"filled_shells": {"Y 4d": {"electrons_per_atom": 1.1, "centre_eV": -3.54, "lower_mark_eV": -5.9, "upper_mark_eV": -1.4}, "Bi 6s": {"electrons_per_atom": 1.6, "centre_eV": -8.63, "lower_mark_eV": -10.1, "upper_mark_eV": -1.1}, "Bi 6p": {"electrons_per_atom": 1.2, "centre_eV": -4.55, "lower_mark_eV": -6.3, "upper_mark_eV": -2.1}, "Ru 4d": {"electrons_per_atom": 5.5, "centre_eV": -4.53, "lower_mark_eV": -6.2, "upper_mark_eV": -0.6}, "O 2p": {"electrons_per_atom": 4.9, "centre_eV": -3.01, "lower_mark_eV": -5.7, "upper_mark_eV": -1.1}}, "states_at_the_fermi_level_per_eV_per_atom": 0.23, "mean_states_per_eV_per_atom_in_ranges_from_the_fermi_level": {"−1.5 to 0 eV": 0.51, "−0.3 to 0 eV": 0.34, "0 to 0.3 eV": 0.2, "0 to 1.5 eV": 0.27}, "shares_at_the_fermi_level_percent": {"O 2p": 62, "Ru 4d": 29, "Bi 6s": 5, "Y 4d": 1, "Bi 6p": 1, "the rest": 3}, "states_at_the_fermi_level_per_eV_per_atom_of_its_element": {"Y 4d": 0.023, "Bi 6s": 0.096, "Bi 6p": 0.011, "Ru 4d": 0.59, "O 2p": 0.21}}, "structure": {"cell": {"a": 5.486, "c": 9.245}, "sites": [["Y", "2c", "1/3", "2/3", 0.25], ["Bi", "2b", 0, 0, 0], ["Ru", "2d", "2/3", "1/3", 0.25], ["O", "12i", 0.0405, 0.3738, 0.6322]], "relaxed_in": "r²SCAN", "starting_structure": "a calculated one from the Alexandria database"}, "ground_state": {"method": "r²SCAN", "program": "our DFT code", "energy_above_hull_meV_per_atom": 112, "magnetic_order": "ferromagnetic"}, "notes_on_the_results": {"notes": ["Within 1.5 eV of the Fermi level the density of states, per eV and atom and averaged over about 0.1 eV, is highest (0.88) at −1.40 eV. Within 1.5 eV of the Fermi level it is lowest (0.15) at +0.55 eV."]}, "run_times": {"this_property": ["Our DFT code, r²SCAN single point with density of states (18 atoms, 256 k-points, 1,372-point k-mesh for the density of states, spin-polarised): 52 s on 16 vCPUs (AMD EPYC)."]}}